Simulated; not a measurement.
{"formula": "Ba2YbCmO6", "space_group": "Fm-3m", "property": "band gap", "method": {"name": "HSE06, without phonons or spin–orbit coupling", "program": "dft", "known_error": "We have no test on such magnets, and in our tests on four magnetic dioxides of actinides HSE06 missed the measured gap by 0.3 eV on average."}, "notes": ["HSE06 with spin–orbit coupling isn't set up here for magnets.", "Spin–orbit coupling, which is left out, splits a partly filled f shell, and may change this gap markedly.", "Coordinates of k are in the reciprocal axes of the conventional cell.", "The remaining notes are on the crystal's structure and ground state.", "Nearly all the compounds of Cm from which the hull is built are copies of like elements' compounds, so a missing competing phase is likelier than usual.", "r²SCAN binds trivalent Yb too weakly, by about 0.6 eV for each Yb atom beyond its usual error, and divalent YbCl₂ by 0.4, in our tests against measurement. It also puts Yb's filled 4f levels too high, which narrows the gap of a compound of divalent Yb or closes it.", "r²SCAN can choose the wrong magnetic order, or give one to a crystal that really has none."], "caution": "The crystal's structure or ground state is in some doubt; see the notes after the results.", "values": {"band_gap_eV": 0.75, "gap_type": "direct", "valence_top_at": "L", "conduction_bottom_at": "L", "least_direct_gap_eV": 0.75, "band_gap_with_spin_orbit_eV": null}, "structure": {"cell": {"a": 8.629}, "sites": [["Ba", "8c", 0.25, 0.25, 0.25], ["Yb", "4a", 0, 0, 0], ["Cm", "4b", 0.5, 0.5, 0.5], ["O", "24e", 0.2509, 0, 0]], "relaxed_in": "r²SCAN", "starting_structure": "a guess, made by putting other elements into another crystal's structure, with its cell estimated from like compounds, by learned potentials and a fit to DFT's volumes"}, "ground_state": {"method": "r²SCAN", "program": "dft", "energy_above_hull_meV_per_atom": 2, "band_gap_eV": 0.14, "band_gap_with_spin_orbit_eV": 0.0, "magnetic_order": "ferrimagnetic"}, "notes_on_the_results": {"notes": ["Both edges belong to the majority spin.", "The valence bands are as high at a point near k = (0.56, 0.56, 0.04), to within 0.01 eV.", "The remaining notes are on the crystal's structure and ground state.", "A distortion to a lower symmetry strains the crystal by up to 0.8% and shifts atoms by up to 0.05 Å, which is averaged out in the structure that is given."]}, "run_times": {"this_property": ["HSE06 single point with band energies, 2 runs (10 atoms, 75 k-points, spin-polarised): 6.9 min (bands at 6 k-points) and 8.6 min (bands at 7 k-points) on 16 vCPUs (Intel Xeon).", "PBEsol+U single point, 2 runs (10 atoms, 16 k-points, spin-polarised): 18 to 27 s each on 4 vCPUs (Intel Xeon).", "PBEsol+U search for the lowest filling of the orbitals (10 atoms, 16 k-points, spin-polarised, light settings): 15 s on 4 vCPUs (Intel Xeon).", "HSE06 single point (10 atoms, 75 k-points, spin-polarised): 3.2 min on 16 vCPUs (Intel Xeon).", "Together these used 5.0 vCPU-hours."]}}